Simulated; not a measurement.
{"formula": "C3H9ClN4O7", "space_group": "P-1", "property": "spin–orbit splittings at the band edges", "method": {"name": "r²SCAN with spin–orbit coupling", "program": "dft", "known_error": "In our tests on 11 semiconductors with no atom heavier than tellurium, r²SCAN's split-off energies were typically 5% under the measured ones (in Carrier and Wei, arXiv:cond-mat/0403409), while its gaps are usually too narrow, and its spin splittings have had only one test against measurement (Sakano et al., arXiv:1205.3005)."}, "notes": ["The bands, and so the gap, were made self-consistent with spin–orbit coupling, with no atom moved.", "The crystal has an inversion, which with time reversal keeps every level twofold, so no band's spins are split.", "Coordinates of k are in the reciprocal axes of the conventional cell.", "The remaining notes are on the crystal's structure and ground state.", "In a crystal of molecules, the gap in r²SCAN+rVV10 was typically 35 to 45% narrower than by G₀W₀ in our tests."], "values": {"r²SCAN_gap_without_the_coupling_eV": 2.73, "r²SCAN_gap_with_the_coupling_eV": 2.72, "valence_top_at": "zone-boundary point k = (−0.5, 0.5, 0.5)", "conduction_bottom_at": "near k = (0.17, 0.33, 0.33)", "valence_spin_splitting_meV": 0, "valence_spin_splitting_coefficient_α_eV_Å": 0, "conduction_spin_splitting_meV": 0, "conduction_spin_splitting_coefficient_α_eV_Å": 0}, "structure": {"cell": {"a": 6.663, "b": 7.787, "c": 9.886, "alpha": 89.37, "beta": 99.66, "gamma": 114.94}, "sites": [["C", "2i", 0.1588, 0.3483, 0.2626], ["C", "2i", 0.2094, 0.5395, 0.1995], ["C", "2i", 0.3217, 0.7108, 0.2993], ["H", "2i", 0.0251, 0.2014, 0.0709], ["H", "2i", 0.0652, 0.935, 0.8033], ["H", "2i", 0.0522, 0.5439, 0.1494], ["H", "2i", 0.1014, 0.3413, 0.3604], ["H", "2i", 0.17, 0.7744, 0.8481], ["H", "2i", 0.3044, 0.3161, 0.2769], ["H", "2i", 0.3149, 0.5602, 0.1216], ["H", "2i", 0.3187, 0.5483, 0.8506], ["H", "2i", 0.4963, 0.7356, 0.9257], ["O", "2i", 0.0011, 0.6204, 0.3947], ["O", "2i", 0.2672, 0.9902, 0.2969], ["O", "2i", 0.2974, 0.0753, 0.6366], ["O", "2i", 0.3215, 0.7456, 0.5359], ["O", "2i", 0.357, 0.9051, 0.1157], ["O", "2i", 0.3678, 0.6854, 0.8504], ["O", "2i", 0.4001, 0.3738, 0.5989], ["N", "2i", 0.026, 0.8004, 0.835], ["N", "2i", 0.2046, 0.6902, 0.4236], ["N", "2i", 0.3146, 0.8873, 0.2309], ["N", "2i", 0.4327, 0.2397, 0.6407], ["Cl", "2i", 0.2166, 0.2536, 0.911]], "relaxed_in": "r²SCAN+rVV10", "starting_structure": "a measured one from the Crystallography Open Database"}, "ground_state": {"method": "r²SCAN+rVV10", "program": "dft", "energy_above_hull_meV_per_atom": 550, "magnetic_order": "none"}, "notes_on_the_results": {"notes": ["Without the coupling, neither edge is a threefold level that lies clear of the other bands, so no split-off energy is given."]}, "run_times": {"this_property": ["r²SCAN single point, 2 runs (48 atoms): 6 s (24 k-points) and 25 s (90 k-points) on 16 vCPUs.", "r²SCAN single point with band energies, 2 runs (48 atoms, 24 k-points): 19 s (bands at 61 k-points) and 27 s (bands at 115 k-points) on 16 vCPUs (AMD EPYC).", "r²SCAN+SOC single point with band energies (48 atoms, 24 k-points, with a search for the band edges over many further k-points): 37 s on 16 vCPUs (Intel Xeon).", "Together these used 30 vCPU-minutes."]}}